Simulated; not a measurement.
{"formula": "CrRh2Pt3", "space_group": "Fddd", "property": "altermagnetism and spin splitting", "method": {"name": "r²SCAN", "program": "dft", "known_error": "Its classing of a given order agreed with a second analysis for all 137 antiferromagnets in our tests, so it is as sure as the calculated order and structure."}, "notes": ["The values leave out spin–orbit coupling.", "The remaining notes are on the crystal's structure and ground state.", "r²SCAN puts the magnetic metals Cr, Fe and Co too low in energy beside many of their compounds, so one that has been made can seem unstable, most of all where that element is among its competing phases.", "r²SCAN can give a metal moments that are too large, or that the real one lacks, and can choose the wrong order."], "caution": "The crystal's structure or ground state is in some doubt; see the notes after the results.", "values": {"is_altermagnet": false, "largest_spin_moment_within_a_sphere_μB": 2.96}, "structure": {"origin_choice": 2, "cell": {"a": 5.444, "b": 7.751, "c": 16.446}, "sites": [["Cr", "8a", 0.125, 0.125, 0.125], ["Rh", "16g", 0.125, 0.125, 0.4598], ["Pt", "8b", 0.125, 0.125, 0.625], ["Pt", "16g", 0.125, 0.125, 0.2936]], "relaxed_in": "r²SCAN", "starting_structure": "a calculated one from the Alexandria database"}, "ground_state": {"method": "r²SCAN", "program": "dft", "energy_above_hull_meV_per_atom": 34, "magnetic_order": "antiferromagnetic"}, "notes_on_the_results": {"notes": ["In the calculated order, spins are opposed in 3/4 of the Cr–Cr pairs at 4.74 Å and in none at 5.44 Å. The real crystal's pattern can be another.", "It isn't an altermagnet, since a translation takes one spin's atoms to the other's, which makes the two spins' bands the same at every k-point. None of the orders that were searched is one.", "The remaining notes are on the crystal's structure and ground state.", "In its magnetic order, a distortion shifts atoms by up to 0.02 Å, which is averaged out in the structure that is given."]}}